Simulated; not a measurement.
{"series": "On the (111) face of a bixbyite oxide, a metal atom takes 2 hfac", "what_changes": "the compound", "about": "These values are gathered from the members' own records, and the series may have further members that aren't given here. A pair of members is compared in the methods that have both. The methods disagree on it if two put it in opposite orders, each by more than any stated margin, and it's otherwise too close to tell if one is within that margin. Signs are counted likewise. A percentage is null where the mean size is within the margin. Agreement between methods doesn't show that they're right.", "quantities": [{"quantity": "the energy to take up the last ligand from its acid, in eV", "methods_and_checks": ["A model of a step in thermal atomic layer etching. Materials and reagents are varied systematically, so this pair needn't be a known or workable etch. Each value is the energy of its equation's right side less the left, so a large positive one is a very unfavourable step. What isn't in square brackets is a gas. Each gas is the one written molecule, though some would condense or form dimers, as those of Al and Ga do strongly. Plane-wave PAW DFT, with no zero-point terms. Learned potentials proposed the structures, r²SCAN+rVV10 converged them, and any other method is a single point on those. RPBE has no dispersion term, so can put a state that dispersion binds, as it does a large adsorbed molecule, far too high. This sort missed our check against whether acetylacetone etches oxide powders continuously, a little or not at all, which tests only an order. Over 9 cases, the energy of an atom's whole removal from one flat face in r²SCAN+rVV10 put 7 of 20 like pairs (35%) in the measured order, where the mark was 75% and chance gives 50%. So these energies alone don't tell which oxides an acid etches. No other acid was tested. Split afterwards, 4 of 6 pairs of one valence were right, but only 3 of the other 14. The likely reason is that these energies lack the entropy of the gas that is used up, and so favour a metal that takes more ligands. With two or more ligands on the atom, one search alone can miss a far lower form. "], "members": [{"member": "In₂O₃", "note": "[In with 1 hfac, 1 H] + Hhfac → [In with 2 hfac, 2 H]. With 2 hfac, a ligand is mainly bonded to a neighbouring In atom. hfac is hexafluoroacetylacetonate. By a learned potential, the surface with 2 hfac on its In atom and 2 H on its O atoms is metastable by about 1.2 eV.", "r²SCAN+rVV10": -1.4, "HSE06-D3(BJ)": -1.22, "rev-vdW-DF2": -0.9, "RPBE": 0.27, "ωB97M-V": -1.4}, {"member": "Sc₂O₃", "note": "[Sc with 1 hfac, 1 H] + Hhfac → [Sc with 2 hfac, 2 H]. With 2 hfac, 1 of the surface's own O has changed site. That state's energy includes this, on which the methods can differ much. With 2 hfac, a ligand is mainly bonded to a neighbouring Sc atom. hfac is hexafluoroacetylacetonate. By DFT, the surface with 2 hfac on its Sc atom and 2 H on its O atoms is metastable by about 0.6 eV.", "r²SCAN+rVV10": -2.04, "HSE06-D3(BJ)": -1.99, "rev-vdW-DF2": -1.76, "RPBE": -0.71, "ωB97M-V": -2.17}, {"member": "Y₂O₃", "note": "[Y with 1 hfac, 1 H] + Hhfac → [Y with 2 hfac, 2 H]. hfac is hexafluoroacetylacetonate. By a learned potential, the surface with 2 hfac on its Y atom and 2 H on its O atoms is metastable by about 1.0 eV.", "r²SCAN+rVV10": -2.31, "HSE06-D3(BJ)": -2.28, "rev-vdW-DF2": -1.96, "RPBE": -0.96, "ωB97M-V": -2.33}], "agreement": {"margin": 0.03, "all methods but RPBE": {"on_each_member's_sign": {"agree": 3, "disagree": 0}, "on_each_pair's_order": {"agree": 3, "disagree": 0}}, "all methods": {"on_each_member's_sign": {"agree": 2, "disagree": 1}, "on_each_pair's_order": {"agree": 3, "disagree": 0}}, "HSE06-D3(BJ) against r²SCAN+rVV10": {"on_each_member's_sign": {"agree": 3, "disagree": 0}, "on_each_pair's_order": {"agree": 3, "disagree": 0}, "mean_difference": 0.0867, "mean_absolute_difference_as_percent_of_the_mean_size": 4.5, "mean_absolute_difference_in_changes_between_members_as_percent_of_their_mean_size": 16.5}, "rev-vdW-DF2 against r²SCAN+rVV10": {"on_each_member's_sign": {"agree": 3, "disagree": 0}, "on_each_pair's_order": {"agree": 3, "disagree": 0}, "mean_difference": 0.377, "mean_absolute_difference_as_percent_of_the_mean_size": 19.7, "mean_absolute_difference_in_changes_between_members_as_percent_of_their_mean_size": 24.2}, "ωB97M-V against r²SCAN+rVV10": {"on_each_member's_sign": {"agree": 3, "disagree": 0}, "on_each_pair's_order": {"agree": 3, "disagree": 0}, "mean_difference": -0.05, "mean_absolute_difference_as_percent_of_the_mean_size": 2.6, "mean_absolute_difference_in_changes_between_members_as_percent_of_their_mean_size": 14.3}, "RPBE against r²SCAN+rVV10": {"on_each_member's_sign": {"agree": 2, "disagree": 1}, "on_each_pair's_order": {"agree": 3, "disagree": 0}, "mean_difference": 1.45, "mean_absolute_difference_as_percent_of_the_mean_size": 75.7, "mean_absolute_difference_in_changes_between_members_as_percent_of_their_mean_size": 37.4}}}]}